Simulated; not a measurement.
{"formula": "NaBaPdH3", "space_group": "P6_3/mmc", "property": "Seebeck coefficient against doping and temperature", "of": {"carriers": "holes"}, "method": {"name": "Boltzmann equation at a constant relaxation time, on r²SCAN's bands with spin–orbit coupling", "program": "The DFT code and BoltzTraP2 26.3.1", "known_error": "In our only tests with gaps over 1 eV in r²SCAN, on three oxides and TiCoSb, whose gaps reach 2.2 eV, it fell short of all 14 measured coefficients, typically by a third."}, "notes": ["BoltzTraP2 interpolated the bands from 406 k-points that symmetry leaves distinct, and misses further points near the edges by about 2 meV.", "Each mass is that of one parabolic band with as many holes and the same conductivity or Seebeck coefficient.", "The values without an axis are for grains of all orientations side by side.", "While one sign of carrier conducts, the coefficient depends on how the relaxation time changes with energy, and not on its length. The second set of values has scattering in proportion to the density of states, which in doped crystals missed measurements by more, nearly always falling short, and sometimes had the wrong sign.", "The highest power factor is sought among the dopings of 10¹⁷ to 10²¹ per cm³ that give the coefficient the carriers' own sign, and leave the Fermi level within 0.5 eV of the gap.", "Doping only moves the Fermi level in the static crystal's bands, which is crude at 10²¹ per cm³. Phonon drag and polarons are left out, and whether the crystal can be so doped or so heated isn't calculated.", "The remaining notes are on the crystal's structure and ground state.", "The gap in r²SCAN is typically 20 to 30% too narrow, by our tests."], "caution": "Some of these results are doubtful; see the notes after them.", "values": {"net_doping_per_cm3": [1e+18, 1e+19, 1e+20, 1e+21], "seebeck_coefficient_microvolt_per_K": {"300 K": [576, 379, 191, 55], "600 K": [664, 466, 271, 98], "900 K": [712, 514, 317, 131]}, "seebeck_coefficient_with_scattering_by_density_of_states_microvolt_per_K": {"300 K": [521, 325, 142, 15], "600 K": [607, 409, 215, 45], "900 K": [655, 457, 261, 77]}, "seebeck_coefficient_by_axis_microvolt_per_K": {"a": {"300 K": [576, 378, 190, 51], "600 K": [659, 461, 266, 88], "900 K": [704, 505, 308, 120]}, "c": {"300 K": [580, 382, 195, 68], "600 K": [681, 483, 289, 125], "900 K": [737, 539, 342, 159]}}, "conductivity_over_relaxation_time_1e18_per_ohm_m_s": {"300 K": [0.031, 0.31, 3.0, 23], "600 K": [0.026, 0.26, 2.5, 20], "900 K": [0.021, 0.21, 2.1, 17]}, "conductivity_over_relaxation_time_by_axis_1e18_per_ohm_m_s": {"a": {"300 K": [0.036, 0.36, 3.5, 27], "600 K": [0.03, 0.3, 2.9, 22], "900 K": [0.024, 0.24, 2.3, 18]}, "c": {"300 K": [0.019, 0.19, 1.9, 17], "600 K": [0.018, 0.18, 1.8, 16], "900 K": [0.016, 0.16, 1.6, 14]}}, "undoped_seebeck_coefficient_microvolt_per_K": {"900 K": -378}, "undoped_seebeck_coefficient_with_scattering_by_density_of_states_microvolt_per_K": {"900 K": -114}, "undoped_seebeck_coefficient_by_axis_microvolt_per_K": {"a": {"900 K": 310}, "c": {"900 K": -873}}, "undoped_conductivity_over_relaxation_time_1e18_per_ohm_m_s": {"900 K": 0.00023}, "undoped_conductivity_over_relaxation_time_by_axis_1e18_per_ohm_m_s": {"a": {"900 K": 0.00014}, "c": {"900 K": 0.00039}}, "undoped_carriers_of_each_sign_per_cm3": {"900 K": 3800000000000000.0}, "fermi_level_below_the_valence_band_top_eV": {"300 K": [-0.11, -0.05, 0.02, 0.16], "600 K": [-0.28, -0.16, -0.03, 0.14], "900 K": [-0.47, -0.29, -0.11, 0.11]}, "conductivity_mass_in_electron_masses": {"300 K": [0.92, 0.92, 0.95, 1.2], "600 K": [1.1, 1.1, 1.1, 1.4], "900 K": [1.3, 1.3, 1.4, 1.7]}, "seebeck_mass_in_electron_masses": {"300 K": [1.9, 1.9, 1.9, 1.9], "600 K": [1.9, 1.9, 1.9, 1.8], "900 K": [1.8, 1.8, 1.8, 1.7]}, "highest_power_factor_over_relaxation_time_1e10_W_per_m_K2_s": {"300 K": 12, "600 K": 25, "900 K": 32}, "doping_at_that_power_factor_per_cm3": {"300 K": 2e+20, "600 K": 4e+20, "900 K": 5e+20}, "seebeck_coefficient_at_that_power_factor_microvolt_per_K": {"300 K": 141, "600 K": 165, "900 K": 178}, "gap_of_these_bands_eV": 1.84}, "structure": {"cell": {"a": 6.066, "c": 6.055}, "sites": [["Na", "2a", 0, 0, 0], ["Ba", "2c", "1/3", "2/3", 0.25], ["Pd", "2d", "1/3", "2/3", 0.75], ["H", "6h", 0.8312, 0.6624, 0.25]], "relaxed_in": "r²SCAN", "starting_structure": "a calculated one from the Materials Project"}, "ground_state": {"method": "r²SCAN", "program": "dft", "energy_above_hull_meV_per_atom": 0, "magnetic_order": "none"}, "notes_on_the_results": {"notes": ["The bands have a gap of 1.84 eV, against a gap of 1.84 eV without spin–orbit coupling.", "Within 0.3 eV of their top, the valence bands have maxima at M (3 valleys). Valleys with a barrier of under 15 meV between them count as one.", "The undoped values hang on the gap, and the coefficient above all on the assumption that electrons and holes have the same relaxation time. At 900 K they hold only for a perfect crystal, since a real one's defects can outnumber so few carriers. At 900 K the coefficient can be tens of μV/K off, since the sums count no state over 18 kT from the Fermi level. At 300 and 600 K the gap is too wide for the sums to give them."]}, "run_times": {"this_property": ["r²SCAN+SOC single point with band energies, 4 runs (12 atoms, 4×4×4 k-mesh): from 7 s (bands at 28 k-points) to 26 s (bands at 141 k-points) on 16 vCPUs, summing to 64 s.", "BoltzTraP2, band interpolation and Boltzmann transport (12 atoms, 7 bands, 406 irreducible k-points): 13 s on 4 vCPUs (Intel Xeon).", "BoltzTraP2, band interpolation and search for valleys (12 atoms, 7 bands, 406 irreducible k-points): 10 s on 4 vCPUs (Intel Xeon).", "Together these used 19 vCPU-minutes."]}}